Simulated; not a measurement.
{"formula": "CaPbO3", "space_group": "Pnma", "property": "surface energy and band edges", "of": {"face": "(0 0 1)", "termination": "2 O, with O at 0.36 Å beneath it as cut"}, "method": {"name": "r²SCAN on a slab, with HSE06 for the band edges that are marked so", "program": "dft", "known_error": "In our tests on ten faces, ionisation energies were on average 0.4 eV off in HSE06 and 0.8 in r²SCAN, and up to 1.1 and 1.7 too low (MgO), and seven faces' affinities 0.3 and 0.4 eV off on average, and up to 0.9 and 1.2; the surface energy is untested."}, "notes": ["The cut breaks 12.4 Ca–O (2.33 to 2.66 Å) and 8.3 Pb–O (2.17 Å) bonds per nm², for the two new faces together.", "The slab is bare and stoichiometric. A learned potential (PET-OMat) chose its cut and starting positions, from which r²SCAN relaxed it, with its middle held. A reconstruction may have been missed.", "The remaining notes are on the crystal's structure and ground state.", "A real form can lie above another if it is made at high pressure or temperature. DFT can also misrank two forms, as r²SCAN puts rutile above anatase, and hcp Co above bcc.", "The gap in r²SCAN is typically 20 to 30% too narrow, by our tests."], "structure": {"cell": {"a": 5.91, "b": 8.172, "c": 5.664}, "sites": [["Ca", "4c", 0.0607, 0.25, 0.4819], ["Pb", "4a", 0, 0, 0], ["O", "4c", 0.4406, 0.25, 0.6267], ["O", "8d", 0.1953, 0.5666, 0.6904]], "relaxed_in": "r²SCAN", "starting_structure": "a calculated one from the Materials Project", "slab": {"atoms": 60, "thickness_A": 17.0, "surface_cell": {"a": 5.91, "b": 8.17, "gamma": 90.0}}}, "values": {"surface_energy_J_per_m2": 1.14, "ionisation_energy_eV": 6.21, "electron_affinity_eV": 4.99, "ionisation_energy_hse06_eV": 6.68, "electron_affinity_hse06_eV": 4.97, "gap_at_face_eV": 1.22, "tensile_surface_stress_averaged_over_directions_N_per_m": 1.4, "outer_atoms_move_out_from_slab_middle_A": {"O": -0.26}}, "ground_state": {"method": "r²SCAN", "program": "dft", "energy_above_hull_meV_per_atom": 17, "magnetic_order": "none"}, "notes_on_the_results": {"notes": ["The values leave out spin–orbit coupling, which takes the crystal's gap from 1.22 to 1.21 eV, and can move both band edges.", "The remaining notes are on the crystal's structure and ground state.", "The crystal lies 17 meV per atom above another structure of this formula, one from OQMD in space group R-3."]}, "run_times": {"this_property": ["The learned potential PET-OMat, first guess at the structure, which DFT may not use (20 atoms): 14 s on 4 vCPUs (AMD EPYC).", "The learned potential PET-OMat, screening and relaxations of candidate slabs, 4 runs (at most 128 atoms): from 2.2 min (1 face) to 12 min (14 faces) on 16 vCPUs (AMD EPYC), summing to 21 min.", "r²SCAN single point, 5 runs (cell with vacuum): from 13 s (40 atoms, 20 k-points) to 35 s (60 atoms, 20 k-points) on 16 vCPUs (AMD EPYC), summing to 2.1 min.", "r²SCAN single point, 9 runs: from 8 s (20 atoms, 60 k-points) to 58 s (40 atoms, 12 k-points, cell with vacuum) on 4 vCPUs, summing to 4.5 min.", "r²SCAN relaxation in a fixed cell, 4 runs (cell with vacuum): from 14 s (40 atoms, 9 k-points, 6 steps) to 51 s (60 atoms, 16 k-points, 5 steps) on 16 vCPUs (AMD EPYC), summing to 2.0 min.", "r²SCAN relaxation in a fixed cell, 2 runs (40 atoms, 6 k-points, cell with vacuum): 40 s (6 steps) and 59 s (5 steps) on 4 vCPUs.", "r²SCAN single point with band energies, 3 runs (60 atoms, cell with vacuum): from 48 s (12 k-points, bands at 22 k-points) to 82 s (20 k-points, bands at 22 k-points) on 16 vCPUs (AMD EPYC), summing to 3.3 min.", "r²SCAN single point with band energies, 2 runs (20 atoms, bands at 1 k-point): 11 s (36 k-points) and 18 s (64 k-points) on 4 vCPUs (Intel Xeon).", "HSE06 single point with band energies (20 atoms, 64 k-points, bands at 1 k-point): 30 s on 16 vCPUs (AMD EPYC).", "HSE06 single point, 3 runs (40 atoms, cell with vacuum): from 53 s (9 k-points) to 67 s (6 k-points) on 16 vCPUs, summing to 3.0 min.", "Together these used 9.0 vCPU-hours.", "These runs were for 3 cuts of its faces together."]}}